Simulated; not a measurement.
{"formula": "HgRu2O6", "space_group": "P-31m", "property": "band gap", "method": {"name": "HSE06, without phonons or spin–orbit coupling", "program": "dft", "known_error": "In our one test on a magnet of a 4d or 5d metal HSE06's gap was about 2 eV wider than the measured one, and in 44 magnetic insulators of 3d metals it missed by 0.7 eV on average."}, "notes": ["Whether the gap is direct is judged in the zone of the magnetic cell, which is 4 times as large as the crystal's primitive cell and folds its bands.", "Spin–orbit coupling, which is left out, may change this gap.", "The remaining notes are on the crystal's structure and ground state.", "The magnetic orders were compared without spin–orbit coupling, which is strong on Ru, and can change which is lowest.", "r²SCAN can choose the wrong magnetic order, or give one to a crystal that really has none."], "caution": "Some of these results are doubtful; see the notes after them.", "values": {"band_gap_eV": 1.43, "gap_type": "indirect", "least_direct_gap_eV": 1.56, "band_gap_with_spin_orbit_eV": null}, "structure": {"cell": {"a": 5.19, "c": 4.791}, "sites": [["Hg", "1a", 0, 0, 0], ["Ru", "2d", "1/3", "2/3", 0.5], ["O", "6k", 0.3733, 0, 0.2811]], "relaxed_in": "r²SCAN", "starting_structure": "a calculated one from the Alexandria database"}, "ground_state": {"method": "r²SCAN", "program": "dft", "energy_above_hull_meV_per_atom": 36, "band_gap_eV": 0.36, "band_gap_with_spin_orbit_eV": 0.33, "magnetic_order": "antiferromagnetic"}, "notes_on_the_results": {"notes": ["HSE06 can hold up moments and open a false gap in a compound of a 4d or 5d metal that is really a metal, as many ruthenates and molybdates are.", "HSE06 with spin–orbit coupling isn't set up here for magnets. The change that the coupling makes in r²SCAN would leave a gap of 1.40 eV, but what it does to this partly filled shell there needn't hold in HSE06.", "The remaining notes are on the crystal's structure and ground state.", "In its magnetic order, a distortion strains the crystal by up to 0.8% and shifts atoms by up to 0.05 Å, which is averaged out in the structure that is given.", "The ground state's band edges weren't searched for again with spin–orbit coupling, so its gap with that may be too wide."]}, "run_times": {"this_property": ["HSE06 single point with band energies (36 atoms, 18 k-points, bands at 6 k-points, spin-polarised): 1.9 min on 32 vCPUs (Intel Xeon)."]}}